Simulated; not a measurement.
{"formula": "Fr6H5I", "space_group": "C2/m", "property": "electric field gradients and quadrupole couplings", "method": {"name": "r²SCAN+rVV10", "program": "dft", "known_error": "In our tests on 74 crystals, 83 quadrupole couplings of various elements lay typically 10% from the measured ones, and within 25% four times in five, though small ones can be far off."}, "notes": ["The gradients are for atoms at rest. Vzz is the tensor's principal value of largest size. A coupling is the size of eQVzz/h, for the isotope's tabulated quadrupole moment Q (Stone, IAEA, INDC(NDS)-0833, 2021). A site's number counts its element's sites in the structure's order.", "Spin–orbit coupling is left out, which can move the gradients at and beside I. In our tests it moved some heavy elements' by next to nothing, and Bi's in Bi₂Se₃ by over half.", "We haven't compared a gradient at Fr1 and Fr2 with measurement, so the known error doesn't cover it.", "Our tests had no ²H.", "The remaining notes are on the crystal's structure and ground state.", "Nearly all the compounds of Fr from which the hull is built are copies of like elements' compounds, so a missing competing phase is likelier than usual.", "The gap in r²SCAN+rVV10 is typically 20 to 30% too narrow, by our tests."], "caution": "Some of these results are doubtful; see the notes after them.", "structure": {"cell": {"a": 8.309, "b": 14.245, "c": 8.214, "beta": 110.04}, "sites": [["Fr", "4i", 0.2295, 0, 0.7843], ["Fr", "8j", 0.2156, 0.188, 0.2399], ["H", "2a", 0, 0, 0], ["H", "4g", 0, 0.3429, 0], ["H", "4h", 0, 0.1717, 0.5], ["I", "2d", 0, 0.5, 0.5]], "relaxed_in": "r²SCAN+rVV10", "starting_structure": "a guess, made by putting other elements into another crystal's structure, with its cell estimated from like compounds, by learned potentials and a fit to DFT's volumes"}, "values": {"sites": {"Fr1": {"Vzz_1e21_V_per_m2": -13.2, "asymmetry": 0.91}, "Fr2": {"Vzz_1e21_V_per_m2": -13.9, "asymmetry": 0.22}, "H1": {"Vzz_1e21_V_per_m2": 0.082, "asymmetry": 0.36, "isotope": "2H", "quadrupole_coupling_size_MHz": 0.0057, "highest_NQR_line_MHz": 0.0048}, "H2": {"Vzz_1e21_V_per_m2": -0.059, "asymmetry": 0.02, "isotope": "2H", "quadrupole_coupling_size_MHz": 0.0041, "highest_NQR_line_MHz": 0.0031}, "H3": {"Vzz_1e21_V_per_m2": -0.023, "asymmetry": 0.97, "isotope": "2H", "quadrupole_coupling_size_MHz": 0.0016, "highest_NQR_line_MHz": 0.0016}, "I": {"Vzz_1e21_V_per_m2": -0.91, "asymmetry": 0.9, "Vzz_axis": "along c", "isotope": "127I", "quadrupole_coupling_size_MHz": 15.1, "highest_NQR_line_MHz": 4.05}}}, "ground_state": {"method": "r²SCAN+rVV10", "program": "dft", "energy_above_hull_meV_per_atom": 46, "magnetic_order": "none"}, "notes_on_the_results": {"notes": ["By Löwdin's projections, I's p orbital along the axis of Vzz holds 1.91 electrons, and the two across it 1.91 each on average. These counts move charge from anions to cations, so they compare only between sites with like neighbours, and to about 0.03 electron. In our tests an imbalance of under 0.2 electron followed the gradient poorly.", "Where the asymmetry is near 1, Vzz's sign and axis say little."]}, "run_times": {"this_property": ["r²SCAN+rVV10 single point with electric field gradients (12 atoms, 100 k-points): 20 s on 16 vCPUs (Intel Xeon).", "r²SCAN+rVV10 single point (12 atoms, 100 k-points): 33 s on 16 vCPUs (Intel Xeon).", "Together these used 14 vCPU-minutes."]}}